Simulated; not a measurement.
{"material": "amorphous P₀.₈Hf₀.₂O₂.₄ on InSb", "family": "amorphous insulators on silicon, germanium and other cubic channels", "design": {"channel": "InSb", "host": "P", "guest": "Hf", "share": 0.2, "nitrogen": 0}, "what": "one periodic stack of amorphous P₀.₈Hf₀.₂O₂.₄ and InSb(001), with two interfaces", "formula": "Hf11In48O144P44Sb40", "method": "A stack is periodic, with two abrupt interfaces on InSb(001), and has no native oxide, interlayer, hydrogen or fixed charge. Both of the channel's faces end in In. The insulator has just enough extra anions to take the electrons of the faces' cut bonds. The insulator was melted and quenched between the faces by the learned potential PET-MAD, with every mass set to 25 u, under restraints that keep the channel whole, its back bonds free of anions, the anions apart and the film unpolarised. Then r²SCAN relaxed it for up to about eight steps at one k-point, with the channel's inner planes held, and lined up the two sides by the potentials at their atoms. The insulator's edges are medians over 6 cells of the glass alone, which PET-MAD quenched and r²SCAN relaxed. They are from PBE0 with 1/ε∞ of exact exchange, in one snapshot of PET-MAD's zero-point and 300 K vibrations. The channel's edges are HSE06's at r²SCAN's lattice, with the valence edge raised as spin–orbit coupling raises r²SCAN's. The code is our DFT code, but for the channel's lattice and spin–orbit shift and the glass's ε∞, which are VASP's.", "check_against_measurements": {"summary": "This method failed its check, against internal photoemission from one group on 12 channels and photoemission from seven groups on silicon. Between channels, a change in the insulator's conduction edge over the channel's valence edge was 0.68 eV off (root mean square), where 0.5 was allowed and predicting no change gives 0.70. A change of insulator was 0.69 eV off for electrons, against 0.64, and 0.87 for holes, against 0.92. Without silica, both were about twice as far off as predicting no change. Against internal photoemission, the conduction edges of insulators other than silica lay 0.5 eV too low on silicon, on average, and 0.5 eV too high on germanium. Barriers for holes were 0.7 eV too high on average, and Al₂O₃'s and HfO₂'s on silicon 0.9 to 2.3 eV too high. Nine of the alloy channels weren't compared, SiGe among them. The channel's gap, which the barrier for electrons subtracts, is unchecked, as are the density, the permittivity and the bonds.", "properties": {}}, "caveats": ["The potential feels no long-range field, and it sets where the ions near the interface end up, and so the interface's dipole. Melting eight pairs again in r²SCAN moved their mean barriers by up to 0.7 eV, and the standard errors leave that out.", "A stack has a gap if r²SCAN gives it over 0.3 eV at its one k-point. The others are averaged in, and the mean is unsound if they are the majority.", "By our own rule, a cell is partly crystallised if its cations' strongest Bragg peak is over half a perfect crystal's. Glassy ones have 0.15 to 0.4 of it, and some lie between.", "The hybrid's gaps of these glasses can miss those of real films by about 2 eV either way. Silica's is 9.9 eV against a measured 8.9 (Afanas'ev and Stesmans, 2000)."], "caution": "Some of these results are doubtful; see the notes after them.", "this_stack": {"electron_barrier_ev": null, "hole_barrier_ev": null, "r2scan_gap_at_one_k_point_ev": 0.181}, "mean_of_all_stacks": {"electron_barrier_ev": null, "hole_barrier_ev": null, "percent_with_a_gap": 0.0}, "partly_crystallised": false, "strongest_bragg_peak_of_the_cations": 0.176, "mean_atom_of_the_channel_faces": {"bonds_to_insulator_anions": 2.75, "bonds_to_insulator_cations": 0.062, "bonds_along_the_face": 0.0, "share_with_under_four_bonds": 0.0}, "largest_force_left_ev_angstrom": 0.104, "quench_ps": 13.8, "structure_from_learned_potential": {"lattice_angstrom": [[13.113, 0.0, 0.0], [0.0, 13.113, 0.0], [0.0, 0.0, 38.57]], "sites_fractional": [["In", 0.0055, 0.0093, 0.4375], ["In", 0.2786, 0.2686, 0.4378], ["In", 0.0566, 0.5471, 0.4286], ["In", 0.2682, 0.754, 0.3937], ["In", 0.4904, 0.9978, 0.4023], ["In", 0.7312, 0.2736, 0.4397], ["In", 0.5387, 0.5459, 0.4272], ["In", 0.7427, 0.7243, 0.4357], ["Sb", 0.1292, 0.3698, 0.3891], ["Sb", 0.3535, 0.1417, 0.3781], ["Sb", 0.1088, 0.89, 0.3772], ["Sb", 0.3984, 0.6086, 0.3698], ["Sb", 0.6227, 0.3799, 0.3854], ["Sb", 0.8686, 0.1315, 0.3907], ["Sb", 0.642, 0.8661, 0.3813], ["Sb", 0.8833, 0.6269, 0.3874], ["In", 0.9967, 0.2464, 0.3443], ["In", 0.2466, 0.0015, 0.338], ["In", 0.9953, 0.7487, 0.3398], ["In", 0.2426, 0.4902, 0.3402], ["In", 0.5006, 0.2534, 0.3409], ["In", 0.7586, 0.0078, 0.3421], ["In", 0.512, 0.7597, 0.3377], ["In", 0.7539, 0.5015, 0.3429], ["Sb", 0.125, 0.125, 0.2975], ["Sb", 0.375, 0.375, 0.2975], ["Sb", 0.125, 0.625, 0.2975], ["Sb", 0.375, 0.875, 0.2975], ["Sb", 0.625, 0.125, 0.2975], ["Sb", 0.875, 0.375, 0.2975], ["Sb", 0.625, 0.625, 0.2975], ["Sb", 0.875, 0.875, 0.2975], ["In", 0.0, 0.0, 0.255], ["In", 0.25, 0.25, 0.255], ["In", 0.0, 0.5, 0.255], ["In", 0.25, 0.75, 0.255], ["In", 0.5, 0.0, 0.255], ["In", 0.75, 0.25, 0.255], ["In", 0.5, 0.5, 0.255], ["In", 0.75, 0.75, 0.255], ["Sb", 0.125, 0.375, 0.2125], ["Sb", 0.375, 0.125, 0.2125], ["Sb", 0.125, 0.875, 0.2125], ["Sb", 0.375, 0.625, 0.2125], ["Sb", 0.625, 0.375, 0.2125], ["Sb", 0.875, 0.125, 0.2125], ["Sb", 0.625, 0.875, 0.2125], ["Sb", 0.875, 0.625, 0.2125], ["In", 0.0, 0.25, 0.17], ["In", 0.25, 0.0, 0.17], ["In", 0.0, 0.75, 0.17], ["In", 0.25, 0.5, 0.17], ["In", 0.5, 0.25, 0.17], ["In", 0.75, 0.0, 0.17], ["In", 0.5, 0.75, 0.17], ["In", 0.75, 0.5, 0.17], ["Sb", 0.125, 0.125, 0.1275], ["Sb", 0.375, 0.375, 0.1275], ["Sb", 0.125, 0.625, 0.1275], ["Sb", 0.375, 0.875, 0.1275], ["Sb", 0.625, 0.125, 0.1275], ["Sb", 0.875, 0.375, 0.1275], ["Sb", 0.625, 0.625, 0.1275], ["Sb", 0.875, 0.875, 0.1275], ["In", 0.0004, 0.9987, 0.0828], ["In", 0.2574, 0.2432, 0.0859], ["In", 0.9966, 0.5027, 0.0849], ["In", 0.235, 0.7664, 0.0846], ["In", 0.4974, 0.0044, 0.0867], ["In", 0.7468, 0.2517, 0.0822], ["In", 0.5058, 0.4965, 0.0842], ["In", 0.7642, 0.7365, 0.0855], ["Sb", 0.1211, 0.3647, 0.0515], ["Sb", 0.3911, 0.1359, 0.0422], ["Sb", 0.1386, 0.8987, 0.0361], ["Sb", 0.3615, 0.6246, 0.049], ["Sb", 0.6167, 0.3736, 0.0358], ["Sb", 0.8622, 0.1128, 0.0414], ["Sb", 0.6272, 0.8685, 0.0535], ["Sb", 0.8909, 0.6303, 0.0375], ["In", 0.0093, 0.2278, 0.0049], ["In", 0.2681, 0.0602, 0.9879], ["In", 0.0436, 0.7447, 0.9941], ["In", 0.2395, 0.4953, 0.0081], ["In", 0.4584, 0.2836, 0.9886], ["In", 0.7508, 0.9486, 0.0008], ["In", 0.4729, 0.7714, 0.0143], ["In", 0.7538, 0.5009, 0.9978], ["O", 0.5578, 0.0977, 0.9148], ["O", 0.0581, 0.8834, 0.4704], ["O", 0.9678, 0.5085, 0.9381], ["O", 0.2003, 0.6477, 0.6062], ["Hf", 0.4456, 0.9904, 0.5193], ["P", 0.6087, 0.2337, 0.848], ["P", 0.6848, 0.7263, 0.9615], ["O", 0.7466, 0.4835, 0.52], ["O", 0.0109, 0.9549, 0.8462], ["P", 0.1973, 0.0441, 0.549], ["O", 0.1914, 0.0359, 0.886], ["O", 0.2246, 0.5843, 0.431], ["O", 0.5672, 0.5479, 0.8466], ["O", 0.7934, 0.4131, 0.4608], ["P", 0.0531, 0.2867, 0.6122], ["P", 0.2367, 0.6662, 0.5697], ["O", 0.3534, 0.7301, 0.9399], ["O", 0.0441, 0.1695, 0.8384], ["O", 0.8386, 0.888, 0.913], ["O", 0.6482, 0.9159, 0.8707], ["O", 0.9155, 0.0223, 0.4838], ["O", 0.9336, 0.9058, 0.7887], ["P", 0.1455, 0.6056, 0.5055], ["O", 0.7419, 0.8669, 0.467], ["P", 0.8417, 0.0983, 0.4986], ["O", 0.5717, 0.7788, 0.9661], ["O", 0.3226, 0.767, 0.6456], ["O", 0.0477, 0.2315, 0.5132], ["Hf", 0.9442, 0.8272, 0.7444], ["O", 0.847, 0.8548, 0.8423], ["O", 0.9532, 0.3943, 0.9902], ["O", 0.7369, 0.031, 0.5046], ["O", 0.2315, 0.8089, 0.4544], ["O", 0.5982, 0.6882, 0.4236], ["O", 0.6158, 0.5131, 0.9091], ["Hf", 0.2323, 0.2808, 0.955], ["O", 0.2022, 0.0248, 0.707], ["Hf", 0.1506, 0.7165, 0.6525], ["P", 0.5156, 0.1793, 0.4659], ["P", 0.2983, 0.9157, 0.4497], ["O", 0.4676, 0.6339, 0.8915], ["O", 0.1284, 0.7238, 0.4982], ["P", 0.6747, 0.5851, 0.8343], ["O", 0.8553, 0.4967, 0.8874], ["O", 0.6041, 0.8068, 0.5785], ["P", 0.0308, 0.4582, 0.9707], ["Hf", 0.0491, 0.0582, 0.883], ["P", 0.8318, 0.4469, 0.5452], ["O", 0.1474, 0.6027, 0.5454], ["P", 0.0516, 0.4997, 0.6298], ["P", 0.2961, 0.5324, 0.4574], ["O", 0.7133, 0.2077, 0.8304], ["O", 0.1276, 0.2062, 0.6269], ["O", 0.5049, 0.7664, 0.7224], ["O", 0.9391, 0.2224, 0.7897], ["O", 0.256, 0.5772, 0.4946], ["O", 0.2541, 0.6941, 0.7703], ["O", 0.002, 0.9774, 0.9221], ["P", 0.8607, 0.4659, 0.8459], ["O", 0.6091, 0.2442, 0.4736], ["P", 0.1131, 0.7866, 0.4636], ["O", 0.308, 0.0199, 0.5426], ["O", 0.4557, 0.401, 0.948], ["O", 0.5807, 0.9291, 0.4978], ["O", 0.2796, 0.5615, 0.961], ["O", 0.7897, 0.4371, 0.9462], ["O", 0.1756, 0.724, 0.9647], ["O", 0.5194, 0.7453, 0.6562], ["P", 0.724, 0.8239, 0.5696], ["O", 0.7599, 0.7882, 0.9825], ["O", 0.8544, 0.6701, 0.6183], ["O", 0.1462, 0.1751, 0.9804], ["O", 0.3024, 0.3479, 0.9111], ["O", 0.6795, 0.8323, 0.7544], ["O", 0.9294, 0.3417, 0.911], ["O", 0.5032, 0.9003, 0.9204], ["P", 0.2386, 0.1679, 0.61], ["O", 0.8234, 0.8929, 0.7185], ["P", 0.6951, 0.9208, 0.4974], ["O", 0.0696, 0.7178, 0.4362], ["P", 0.0474, 0.2036, 0.8008], ["P", 0.4158, 0.3689, 0.9132], ["O", 0.2274, 0.6482, 0.9051], ["O", 0.4684, 0.2638, 0.9029], ["O", 0.7756, 0.8879, 0.5945], ["O", 0.1513, 0.8548, 0.6763], ["O", 0.9312, 0.5246, 0.6513], ["O", 0.3387, 0.6379, 0.5589], ["O", 0.6671, 0.6204, 0.9756], ["O", 0.4043, 0.5697, 0.4562], ["O", 0.049, 0.3742, 0.6401], ["P", 0.9012, 0.6366, 0.655], ["O", 0.5502, 0.1339, 0.849], ["O", 0.5478, 0.0912, 0.4416], ["O", 0.23, 0.0026, 0.4427], ["O", 0.0758, 0.5494, 0.9893], ["O", 0.3014, 0.3551, 0.9921], ["O", 0.4316, 0.2463, 0.4508], ["O", 0.3672, 0.8807, 0.4193], ["O", 0.4406, 0.6536, 0.7778], ["P", 0.5401, 0.8163, 0.6899], ["P", 0.8776, 0.4447, 0.9224], ["O", 0.9177, 0.2019, 0.9554], ["O", 0.7866, 0.6049, 0.4717], ["O", 0.6845, 0.6417, 0.7279], ["P", 0.7109, 0.911, 0.7269], ["O", 0.8944, 0.1653, 0.8895], ["O", 0.7601, 0.7091, 0.5655], ["O", 0.6497, 0.2475, 0.8896], ["O", 0.4519, 0.9077, 0.9842], ["O", 0.3753, 0.8252, 0.7962], ["O", 0.0674, 0.5453, 0.4862], ["O", 0.0137, 0.8126, 0.5553], ["O", 0.7283, 0.8546, 0.5305], ["O", 0.4384, 0.8409, 0.5458], ["O", 0.8481, 0.5438, 0.5701], ["O", 0.2642, 0.0667, 0.6233], ["O", 0.0779, 0.3294, 0.5761], ["O", 0.1097, 0.8225, 0.6134], ["O", 0.484, 0.971, 0.8205], ["P", 0.1059, 0.8379, 0.5746], ["P", 0.1212, 0.1693, 0.4914], ["O", 0.1396, 0.9554, 0.5666], ["O", 0.8121, 0.6497, 0.6806], ["O", 0.8649, 0.6966, 0.7407], ["O", 0.3647, 0.9225, 0.4819], ["O", 0.6307, 0.9645, 0.9644], ["O", 0.8159, 0.1858, 0.4749], ["P", 0.5375, 0.9001, 0.9572], ["Hf", 0.3471, 0.7301, 0.8856], ["P", 0.1838, 0.7378, 0.7395], ["O", 0.0426, 0.9207, 0.7226], ["O", 0.2826, 0.4189, 0.4586], ["Hf", 0.8558, 0.1959, 0.8373], ["O", 0.5915, 0.2455, 0.9542], ["O", 0.685, 0.5736, 0.6065], ["O", 0.1812, 0.1413, 0.5695], ["O", 0.9495, 0.2359, 0.6044], ["O", 0.6231, 0.4998, 0.472], ["O", 0.4512, 0.8693, 0.6107], ["O", 0.6474, 0.859, 0.6897], ["P", 0.7367, 0.5013, 0.4779], ["O", 0.7164, 0.6727, 0.8551], ["O", 0.0625, 0.2009, 0.9108], ["O", 0.5319, 0.9868, 0.5671], ["O", 0.4489, 0.8279, 0.8579], ["O", 0.3487, 0.1847, 0.9602], ["P", 0.951, 0.2248, 0.9195], ["O", 0.2236, 0.2201, 0.486], ["O", 0.074, 0.7348, 0.7522], ["P", 0.2551, 0.6642, 0.9445], ["O", 0.218, 0.8516, 0.7366], ["O", 0.3229, 0.6752, 0.8314], ["O", 0.5623, 0.3273, 0.8357], ["O", 0.4522, 0.893, 0.6757], ["O", 0.2013, 0.6803, 0.7062], ["O", 0.8701, 0.3498, 0.845], ["O", 0.1123, 0.3899, 0.9548], ["O", 0.2688, 0.8638, 0.89], ["P", 0.4714, 0.8576, 0.8201], ["P", 0.7768, 0.6177, 0.5923], ["P", 0.5701, 0.211, 0.9179], ["O", 0.1416, 0.0638, 0.5133], ["P", 0.9106, 0.9384, 0.8259], ["O", 0.8822, 0.9668, 0.9711], ["O", 0.8699, 0.1403, 0.5344], ["O", 0.5614, 0.7968, 0.8067], ["P", 0.7986, 0.6141, 0.7228], ["Hf", 0.5926, 0.7081, 0.764], ["O", 0.2644, 0.9762, 0.9423], ["P", 0.4227, 0.8152, 0.6449], ["O", 0.2077, 0.7814, 0.5599], ["P", 0.35, 0.705, 0.7947], ["O", 0.8051, 0.3512, 0.5651], ["O", 0.7032, 0.7309, 0.9228], ["P", 0.507, 0.8762, 0.5741], ["O", 0.0763, 0.14, 0.4567], ["O", 0.1389, 0.2176, 0.7806], ["P", 0.2794, 0.9729, 0.9034], ["O", 0.8578, 0.0438, 0.8267], ["O", 0.3022, 0.2575, 0.6043], ["O", 0.6639, 0.6088, 0.7964], ["O", 0.8288, 0.5085, 0.7274], ["P", 0.1539, 0.9257, 0.7078], ["O", 0.9348, 0.5285, 0.8281], ["O", 0.6717, 0.0141, 0.7294], ["O", 0.4762, 0.1267, 0.4999], ["O", 0.4446, 0.4487, 0.8843], ["Hf", 0.5202, 0.9993, 0.8746], ["P", 0.53, 0.5379, 0.8868], ["O", 0.9887, 0.7086, 0.6616], ["O", 0.9328, 0.4204, 0.5284], ["Hf", 0.745, 0.8142, 0.8799], ["O", 0.1208, 0.554, 0.6562], ["P", 0.9219, 0.9059, 0.9402], ["Hf", 0.9463, 0.2713, 0.5516], ["O", 0.9724, 0.806, 0.9502], ["O", 0.7436, 0.4868, 0.8372], ["O", 0.3736, 0.0245, 0.889]]}, "structure_after_r2scan": {"lattice_angstrom": [[13.113, 0.0, 0.0], [0.0, 13.113, 0.0], [0.0, 0.0, 38.57]], "sites_fractional": [["In", 0.0227, 0.0002, 0.4402], ["In", 0.2884, 0.2579, 0.4384], ["In", 0.0621, 0.5407, 0.4294], ["In", 0.2689, 0.7465, 0.3963], ["In", 0.4963, 0.9965, 0.4039], ["In", 0.7413, 0.2598, 0.4404], ["In", 0.5426, 0.5338, 0.4296], ["In", 0.7482, 0.7125, 0.4399], ["Sb", 0.134, 0.3649, 0.3897], ["Sb", 0.3588, 0.1391, 0.3786], ["Sb", 0.1093, 0.8843, 0.3783], ["Sb", 0.403, 0.6073, 0.3707], ["Sb", 0.6265, 0.3726, 0.3861], ["Sb", 0.8756, 0.1258, 0.3912], ["Sb", 0.6468, 0.8644, 0.3835], ["Sb", 0.8859, 0.6223, 0.3893], ["In", 0.9969, 0.248, 0.3449], ["In", 0.246, 0.001, 0.3388], ["In", 0.9912, 0.7446, 0.3402], ["In", 0.2435, 0.49, 0.3411], ["In", 0.5024, 0.2544, 0.3405], ["In", 0.7566, 0.0067, 0.3429], ["In", 0.5156, 0.7621, 0.3386], ["In", 0.7531, 0.5002, 0.344], ["Sb", 0.125, 0.125, 0.2975], ["Sb", 0.375, 0.375, 0.2975], ["Sb", 0.125, 0.625, 0.2975], ["Sb", 0.375, 0.875, 0.2975], ["Sb", 0.625, 0.125, 0.2975], ["Sb", 0.875, 0.375, 0.2975], ["Sb", 0.625, 0.625, 0.2975], ["Sb", 0.875, 0.875, 0.2975], ["In", 0.0, 0.0, 0.255], ["In", 0.25, 0.25, 0.255], ["In", 0.0, 0.5, 0.255], ["In", 0.25, 0.75, 0.255], ["In", 0.5, 0.0, 0.255], ["In", 0.75, 0.25, 0.255], ["In", 0.5, 0.5, 0.255], ["In", 0.75, 0.75, 0.255], ["Sb", 0.125, 0.375, 0.2125], ["Sb", 0.375, 0.125, 0.2125], ["Sb", 0.125, 0.875, 0.2125], ["Sb", 0.375, 0.625, 0.2125], ["Sb", 0.625, 0.375, 0.2125], ["Sb", 0.875, 0.125, 0.2125], ["Sb", 0.625, 0.875, 0.2125], ["Sb", 0.875, 0.625, 0.2125], ["In", 0.0, 0.25, 0.17], ["In", 0.25, 0.0, 0.17], ["In", 0.0, 0.75, 0.17], ["In", 0.25, 0.5, 0.17], ["In", 0.5, 0.25, 0.17], ["In", 0.75, 0.0, 0.17], ["In", 0.5, 0.75, 0.17], ["In", 0.75, 0.5, 0.17], ["Sb", 0.125, 0.125, 0.1275], ["Sb", 0.375, 0.375, 0.1275], ["Sb", 0.125, 0.625, 0.1275], ["Sb", 0.375, 0.875, 0.1275], ["Sb", 0.625, 0.125, 0.1275], ["Sb", 0.875, 0.375, 0.1275], ["Sb", 0.625, 0.625, 0.1275], ["Sb", 0.875, 0.875, 0.1275], ["In", 0.0007, 0.9982, 0.082], ["In", 0.257, 0.2434, 0.086], ["In", 0.9961, 0.502, 0.0845], ["In", 0.2373, 0.7641, 0.0844], ["In", 0.4966, 0.0052, 0.0869], ["In", 0.7478, 0.2498, 0.0819], ["In", 0.5057, 0.4958, 0.084], ["In", 0.7644, 0.7357, 0.0855], ["Sb", 0.1133, 0.3566, 0.0501], ["Sb", 0.3854, 0.1305, 0.0415], ["Sb", 0.1383, 0.8947, 0.0345], ["Sb", 0.3575, 0.618, 0.0475], ["Sb", 0.6129, 0.3683, 0.0356], ["Sb", 0.8562, 0.1056, 0.0397], ["Sb", 0.6248, 0.8667, 0.053], ["Sb", 0.8871, 0.6271, 0.0362], ["In", 0.9997, 0.2202, 0.0019], ["In", 0.2618, 0.0523, 0.9867], ["In", 0.0382, 0.7403, 0.9937], ["In", 0.231, 0.4886, 0.0076], ["In", 0.4542, 0.276, 0.9885], ["In", 0.7414, 0.9435, 0.9981], ["In", 0.4703, 0.7674, 0.0157], ["In", 0.7461, 0.4983, 0.998], ["O", 0.5471, 0.0905, 0.9137], ["O", 0.068, 0.8728, 0.4741], ["O", 0.9594, 0.4964, 0.9362], ["O", 0.1896, 0.6358, 0.607], ["Hf", 0.4506, 0.9862, 0.5201], ["P", 0.5991, 0.2266, 0.847], ["P", 0.6741, 0.7203, 0.9601], ["O", 0.7499, 0.4586, 0.5211], ["O", 0.989, 0.9486, 0.8448], ["P", 0.202, 0.0357, 0.5509], ["O", 0.1801, 0.0234, 0.8813], ["O", 0.231, 0.5777, 0.4335], ["O", 0.5563, 0.5388, 0.8446], ["O", 0.7961, 0.4036, 0.46], ["P", 0.0649, 0.2806, 0.6147], ["P", 0.2341, 0.6557, 0.5717], ["O", 0.3445, 0.7186, 0.9392], ["O", 0.0315, 0.1587, 0.835], ["O", 0.8382, 0.8708, 0.9087], ["O", 0.6376, 0.906, 0.8721], ["O", 0.9248, 0.0104, 0.4847], ["O", 0.9228, 0.9024, 0.7857], ["P", 0.1531, 0.5931, 0.5063], ["O", 0.7485, 0.8521, 0.4726], ["P", 0.8529, 0.0869, 0.5003], ["O", 0.5612, 0.7726, 0.9651], ["O", 0.3143, 0.7404, 0.6472], ["O", 0.0631, 0.2286, 0.5169], ["Hf", 0.9293, 0.8199, 0.7425], ["O", 0.8238, 0.8527, 0.837], ["O", 0.9463, 0.3819, 0.9882], ["O", 0.7493, 0.02, 0.5081], ["O", 0.2403, 0.8052, 0.455], ["O", 0.6106, 0.6701, 0.4228], ["O", 0.6106, 0.5041, 0.9067], ["Hf", 0.2286, 0.2749, 0.9554], ["O", 0.178, 0.0221, 0.7075], ["Hf", 0.1454, 0.708, 0.6532], ["P", 0.5263, 0.1732, 0.4677], ["P", 0.3, 0.9158, 0.4492], ["O", 0.463, 0.6271, 0.8904], ["O", 0.1452, 0.7118, 0.4986], ["P", 0.6631, 0.5761, 0.8317], ["O", 0.8389, 0.4868, 0.8871], ["O", 0.5933, 0.7832, 0.5774], ["P", 0.0233, 0.4477, 0.969], ["Hf", 0.0389, 0.0512, 0.88], ["P", 0.839, 0.4322, 0.546], ["O", 0.1513, 0.5914, 0.5462], ["P", 0.0493, 0.4906, 0.6324], ["P", 0.3045, 0.5234, 0.4586], ["O", 0.7045, 0.2095, 0.8288], ["O", 0.1481, 0.2102, 0.6297], ["O", 0.4913, 0.7604, 0.7199], ["O", 0.9321, 0.2191, 0.7868], ["O", 0.2625, 0.5569, 0.4968], ["O", 0.2387, 0.6942, 0.7717], ["O", 0.9938, 0.9716, 0.9197], ["P", 0.8505, 0.4623, 0.8454], ["O", 0.6199, 0.238, 0.4752], ["P", 0.123, 0.7778, 0.4653], ["O", 0.313, 0.013, 0.5443], ["O", 0.4508, 0.3943, 0.9475], ["O", 0.5885, 0.9263, 0.5005], ["O", 0.2679, 0.5501, 0.9594], ["O", 0.7802, 0.4313, 0.9468], ["O", 0.1669, 0.714, 0.9634], ["O", 0.5123, 0.7284, 0.6547], ["P", 0.7145, 0.8058, 0.5736], ["O", 0.7501, 0.7826, 0.9805], ["O", 0.8595, 0.6553, 0.6178], ["O", 0.1387, 0.1686, 0.9791], ["O", 0.2958, 0.3415, 0.9111], ["O", 0.6626, 0.8269, 0.7524], ["O", 0.912, 0.331, 0.9098], ["O", 0.4872, 0.8939, 0.92], ["P", 0.2506, 0.1569, 0.6112], ["O", 0.8085, 0.8846, 0.7166], ["P", 0.7022, 0.9118, 0.5017], ["O", 0.0783, 0.7114, 0.4375], ["P", 0.0396, 0.1934, 0.7974], ["P", 0.409, 0.3625, 0.9132], ["O", 0.2196, 0.639, 0.9036], ["O", 0.4605, 0.2572, 0.9025], ["O", 0.7562, 0.8611, 0.6026], ["O", 0.1557, 0.8505, 0.6743], ["O", 0.9309, 0.5139, 0.6543], ["O", 0.3393, 0.6315, 0.5637], ["O", 0.6571, 0.6151, 0.9749], ["O", 0.4106, 0.5663, 0.4583], ["O", 0.0512, 0.3658, 0.6433], ["P", 0.8982, 0.626, 0.6559], ["O", 0.5472, 0.1233, 0.8474], ["O", 0.5593, 0.0848, 0.4436], ["O", 0.2242, 0.9971, 0.4428], ["O", 0.065, 0.5391, 0.9879], ["O", 0.2972, 0.3481, 0.9925], ["O", 0.442, 0.2384, 0.4522], ["O", 0.3669, 0.8836, 0.4181], ["O", 0.4258, 0.6484, 0.7753], ["P", 0.529, 0.8062, 0.687], ["P", 0.8654, 0.4353, 0.9218], ["O", 0.9057, 0.1875, 0.9524], ["O", 0.7887, 0.5914, 0.4757], ["O", 0.6708, 0.6363, 0.7251], ["P", 0.6963, 0.9047, 0.7248], ["O", 0.8802, 0.1574, 0.8857], ["O", 0.7548, 0.6934, 0.5668], ["O", 0.6407, 0.2395, 0.8884], ["O", 0.4417, 0.9012, 0.9842], ["O", 0.3663, 0.8192, 0.7961], ["O", 0.072, 0.5372, 0.4871], ["O", 0.0154, 0.8103, 0.5531], ["O", 0.728, 0.8506, 0.5365], ["O", 0.4372, 0.8256, 0.54], ["O", 0.8534, 0.5348, 0.5682], ["O", 0.2673, 0.0556, 0.626], ["O", 0.0861, 0.3283, 0.5793], ["O", 0.1, 0.8116, 0.6133], ["O", 0.4805, 0.9613, 0.8191], ["P", 0.1044, 0.8296, 0.5746], ["P", 0.1305, 0.1641, 0.4937], ["O", 0.1461, 0.9459, 0.5683], ["O", 0.8042, 0.6392, 0.6793], ["O", 0.8498, 0.6892, 0.7397], ["O", 0.3695, 0.9314, 0.4802], ["O", 0.6187, 0.9582, 0.9626], ["O", 0.8246, 0.1742, 0.477], ["P", 0.5253, 0.8931, 0.9565], ["Hf", 0.3405, 0.7223, 0.8855], ["P", 0.1677, 0.7349, 0.7408], ["O", 0.025, 0.9032, 0.716], ["O", 0.2971, 0.4097, 0.4567], ["Hf", 0.8471, 0.1933, 0.8336], ["O", 0.5861, 0.2374, 0.953], ["O", 0.6947, 0.55, 0.608], ["O", 0.1842, 0.1314, 0.5723], ["O", 0.9669, 0.22, 0.6067], ["O", 0.6253, 0.4862, 0.4743], ["O", 0.4293, 0.8313, 0.6054], ["O", 0.6344, 0.8521, 0.6873], ["P", 0.7391, 0.4869, 0.4796], ["O", 0.705, 0.6642, 0.8523], ["O", 0.048, 0.1928, 0.9074], ["O", 0.5226, 0.9644, 0.57], ["O", 0.4411, 0.8212, 0.8574], ["O", 0.3428, 0.1765, 0.9598], ["P", 0.9363, 0.2139, 0.9166], ["O", 0.2347, 0.2098, 0.4871], ["O", 0.0587, 0.7299, 0.754], ["P", 0.2454, 0.6534, 0.943], ["O", 0.1991, 0.8495, 0.737], ["O", 0.3154, 0.6674, 0.8309], ["O", 0.546, 0.3176, 0.8354], ["O", 0.4414, 0.8782, 0.67], ["O", 0.1864, 0.6764, 0.7079], ["O", 0.8651, 0.3471, 0.8426], ["O", 0.1055, 0.3806, 0.9531], ["O", 0.2607, 0.8548, 0.889], ["P", 0.4643, 0.8487, 0.8195], ["P", 0.7808, 0.6012, 0.5924], ["P", 0.562, 0.2036, 0.917], ["O", 0.1472, 0.0572, 0.5151], ["P", 0.8924, 0.935, 0.8225], ["O", 0.8673, 0.9611, 0.9662], ["O", 0.885, 0.1302, 0.5357], ["O", 0.551, 0.7832, 0.8061], ["P", 0.7846, 0.6065, 0.7214], ["Hf", 0.5781, 0.7003, 0.7617], ["O", 0.2525, 0.9759, 0.9391], ["P", 0.4122, 0.7909, 0.6423], ["O", 0.2068, 0.7711, 0.5618], ["P", 0.3388, 0.6997, 0.7943], ["O", 0.8182, 0.3407, 0.5688], ["O", 0.6912, 0.724, 0.9212], ["P", 0.4967, 0.8521, 0.5716], ["O", 0.0783, 0.1383, 0.4599], ["O", 0.1324, 0.2013, 0.7777], ["P", 0.2687, 0.966, 0.9005], ["O", 0.8421, 0.0415, 0.8217], ["O", 0.3231, 0.237, 0.6027], ["O", 0.6502, 0.5991, 0.7937], ["O", 0.8128, 0.5009, 0.7272], ["P", 0.14, 0.9187, 0.7059], ["O", 0.9221, 0.5322, 0.8296], ["O", 0.6589, 0.0084, 0.7272], ["O", 0.4863, 0.1216, 0.5019], ["O", 0.4363, 0.4422, 0.8839], ["Hf", 0.5111, 0.9915, 0.8739], ["P", 0.5231, 0.5298, 0.8853], ["O", 0.9832, 0.7002, 0.6639], ["O", 0.9386, 0.4057, 0.5282], ["Hf", 0.7354, 0.8036, 0.8777], ["O", 0.1174, 0.5457, 0.659], ["P", 0.9151, 0.898, 0.9374], ["Hf", 0.9574, 0.2605, 0.5543], ["O", 0.9685, 0.8025, 0.9497], ["O", 0.7336, 0.4792, 0.8349], ["O", 0.3625, 0.0173, 0.8855]]}, "definitions": "The barrier for holes is the channel's valence edge less the insulator's, and that for electrons is the insulator's conduction edge less the channel's. By our own rule, the glass's valence edge passes over one filled level for every 20 anions, which in oxides usually puts it 0.2 to 0.7 eV under the highest, and with nitrogen can put it further. Its conduction edge passes over up to as many empty levels that are spread over fewer than ten atoms.", "notes_on_the_results": {"caveats": ["The channel has next to no gap in this calculation, and any that the real one has would lower the barrier for electrons."], "why_null": "Most of this design's stacks have no gap, so charge can cross their interfaces and pin the line-up. The mean barriers are left null, as are those of each stack with no gap."}, "run_times": ["r²SCAN and HSE06 on the channel's crystal in our DFT code (8 atoms): 59 s on 16 vCPUs (AMD EPYC).", "melt, quench and vibrations of the glass with PET-MAD, 6 runs (102 atoms): 901 to 1,815 s each on 4 vCPUs (AMD EPYC, Intel Xeon).", "r²SCAN relaxation of the glass in our DFT code, 6 runs (102 atoms): 179 to 1,545 s each on 16 vCPUs (AMD EPYC, Intel Xeon).", "levels of the glass in our DFT code, once with HSE06 and twice with dielectric-dependent PBE0, 6 runs (102 atoms): 426 to 597 s each on 16 vCPUs (Intel Xeon).", "melt and quench of the insulator on the channel with PET-MAD, 10 runs (287 atoms): 837 to 1,986 s each on 16 vCPUs (AMD EPYC, Intel Xeon).", "r²SCAN relaxation of the stack in our DFT code, 10 runs (287 atoms): 647 to 1,644 s each on 16 vCPUs (AMD EPYC, Intel Xeon)."]}